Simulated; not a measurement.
{"formula": "K2U2O7", "space_group": "P2_1/c", "property": "relaxed structure and formation energy", "method": {"name": "r²SCAN", "program": "dft", "known_error": "On compounds of Pa to Cm in our tests, with or without rVV10, it missed over 50 measured formation enthalpies by 0.07 to 0.08 eV per atom and 147 volumes by 2.2% on average."}, "notes": ["The values with spin–orbit coupling rest on a further run, with no atom moved. All the others leave it out. With Pa to Cm we haven't tested the coupling's effect on the formation energy against measurement, and it can differ much between functionals and between programs.", "The hull is built from a list of measured and predicted phases of these elements, in the same method. Most of those were relaxed by a learned potential and then loosely by DFT, which in a few left the potential's cell as it was.", "In our tests the cohesive energies of Th to Cm missed by up to 1 eV per atom.", "A label such as O1 counts that element's sites, in the structure's order.", "The formation energy is relative to bcc K, α-U and O₂ molecules.", "Uranium has no stable isotope, so this crystal is radioactive.", "Where empty 5f levels set the gap, that in r²SCAN can be far narrower than a hybrid functional's, and we haven't tested it against measurement.", "With spin–orbit coupling a gap in r²SCAN is usually too narrow, so it needn't be nearer the real one than the gap without."], "caution": "Some of these results are doubtful; see the notes after them.", "structure": {"cell": {"a": 7.02, "b": 8.006, "c": 6.972, "beta": 109.76}, "sites": [["K", "4e", 0.4941, 0.1191, 0.2287], ["U", "4e", 0.0064, 0.6228, 0.7776], ["O", "2a", 0, 0, 0], ["O", "4e", 0.0173, 0.6383, 0.1098], ["O", "4e", 0.2748, 0.1376, 0.8155], ["O", "4e", 0.2876, 0.6202, 0.8713]], "relaxed_in": "r²SCAN", "before_relaxation": {"source": "a measured one from the Crystallography Open Database", "space_group": "P2_1", "cell": {"a": 6.931, "b": 7.69, "c": 6.984, "beta": 109.69}, "sites": [["K", "2a", 0.0175, 0, 0.0037], ["K", "2a", 0.4762, 0.2457, 0.9899], ["U", "2a", 0.0277, 0.7554, 0.4998], ["U", "2a", 0.4743, 0.5068, 0.493], ["O", "2a", 0.0667, 0.2748, 0.7906], ["O", "2a", 0.1203, 0.7448, 0.7896], ["O", "2a", 0.1505, 0.4918, 0.4761], ["O", "2a", 0.2172, 0.0897, 0.4948], ["O", "2a", 0.3719, 0.7666, 0.5216], ["O", "2a", 0.3789, 0.4979, 0.2002], ["O", "2a", 0.4283, 0.9976, 0.2258]]}}, "values": {"formation_energy_eV_per_atom": -3.075, "energy_above_hull_meV_per_atom": 0, "cohesive_energy_eV_per_atom": 6.03, "band_gap_eV": 2.06, "gap_is_direct": true, "least_direct_gap_eV": 2.06, "density_g_per_cm3": 6.0, "volume_Å3_per_atom": 16.76, "magnetic_order": "none", "formation_energy_with_spin_orbit_eV_per_atom": -3.107, "band_gap_with_spin_orbit_eV": 1.55, "least_direct_gap_with_spin_orbit_eV": 1.55, "dimensions_of_bonding": 3, "is_polar": false, "nearest_neighbours_Å": {"U–O": 1.86, "K–O": 2.68}, "neighbours": {"K": "7 O (6 at 2.68 to 2.81 and 1 at 3.23 Å) [1 more O at 3.43 Å]", "U": "6 O (2 at 1.86 and 4 at 2.16 to 2.30 Å, the nearest two 177° apart) [UO₆ octahedron, uneven bonds, angles 71 to 119°]", "O1": "2 U at 2.16 Å (180° apart)", "O2": "3 U (2 at 2.26 and 1 at 2.30 Å) and 1 K at 3.23 Å", "O3": "1 U at 1.86 Å and 3 K (1 at 2.68, 1 at 2.70 and 1 at 2.77 Å)", "O4": "1 U at 1.86 Å and 3 K (1 at 2.69, 1 at 2.78 and 1 at 2.81 Å)"}, "shortest_distances_of_other_pairs_Å": {"U–U": 3.7, "K–K": 3.74, "K–U": 4.0}, "lowest_mixture_of_other_formulas": [{"formula": "K2UO4", "space_group": "I4/mmm", "share_of_atoms": 0.53, "formation_energy_eV_per_atom": -2.853, "structure_is_from": "the Materials Project"}, {"formula": "K2U7O22", "space_group": "Pbam", "share_of_atoms": 0.47, "formation_energy_eV_per_atom": -3.173, "structure_is_from": "the Materials Project"}], "energy_above_that_mixture_meV_per_atom": -72}, "measured": ["The calculation began from the structure of COD 1530680 (Saine, Journal of the Less-Common Metals 154, 361, 1989).", "Measured on K2U2O7 (R-3m): formation enthalpy -3250.5 kJ/mol, or -3.0627 eV/atom (298.15 K, solution calorimetry).", "Measured on K2U2O7 (R-3m): formation enthalpy -3250.5 kJ/mol (298.15 K, solution calorimetry).", "Measured on K2U2O7 (P21): volume 15.93 Å³/atom (diffraction)."], "notes_on_the_results": {"notes": ["DFT reaches this structure both by itself and after a learned potential has taken the relaxation's first steps. No distortion of lower symmetry was looked for, except any that an order of spins or orbitals brings, so the crystal may be unstable against one.", "Its volume ends 5% larger than in the measured structure from which it began, which is beyond the usual error.", "The crystal's relaxation began in space group P2_1 with 22 atoms in the primitive cell, and ended within 0.03 Å of the higher symmetry of space group P2_1/c.", "Through its 6 O, U shares an edge with 1 U, and corners with 5 U (U–O–U 125 to 180°). That count leaves out K.", "Another structure of this formula, one built by analogy with a form of K₂Np₂O₇, in space group Imma, lies 2 meV per atom below the crystal, which counts as a tie, and has nearly the same volume.", "Another structure of this formula, a measured one (COD 1530680) in space group P2_1, is level with the crystal, and has nearly the same volume.", "The relaxed crystal is itself among the listed phases, one built by analogy with a form of Rb₂U₂O₇.", "No moments survive from a start with parallel spins.", "The band gap is direct, at Γ."]}, "run_times": {"relaxation_and_ground_state": ["The learned potential PET-OMat, first guess at the structure, which DFT may not use (22 atoms): 7 s on 4 vCPUs (AMD EPYC).", "r²SCAN single point, 2 runs (22 atoms, 36 k-points, spin-polarised): 46 to 49 s each on 16 vCPUs (AMD EPYC).", "r²SCAN single point (22 atoms, 16 k-points): 48 s on 4 vCPUs (AMD EPYC).", "r²SCAN relaxation, 3 runs (22 atoms): from 52 s (16 k-points, 9 steps) to 2.9 min (36 k-points, 16 steps) on 16 vCPUs (AMD EPYC), summing to 4.7 min.", "r²SCAN single point with band energies, 2 runs (22 atoms, 36 k-points): 25 s (bands at 20 k-points) and 42 s (bands at 72 k-points) on 16 vCPUs (AMD EPYC).", "r²SCAN+SOC single point with band energies, 2 runs (22 atoms, 16 k-points): 99 s (bands at 14 k-points) and 16 min (with a search for the band edges over many further k-points) on 16 vCPUs (AMD EPYC).", "Together these used 6.6 vCPU-hours."]}}